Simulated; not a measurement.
{"material": "amorphous Si₇₄Al₂₆ oxynitride with 8% N", "family": "silicate glasses and oxynitrides", "design": {"base": "Si", "second": "Al", "second_percent": 26, "third": null, "third_percent": 0, "fourth": null, "fourth_percent": 0, "nitrogen": 8}, "nominal_atomic_percent": {"Al": 9.29, "N": 5.14, "O": 59.12, "Si": 26.45}, "method": "One cell of this glass, which learned potentials quenched from the melt and DFT then relaxed. One cell's values scatter about the glass's. Springs kept the hot anions from pairing. So fast a quench leaves more disorder than a real glass has, and the composition may really crystallise or unmix. VASP then calculated the cells in r²SCAN+rVV10 at one k-point, without spin. A learned potential proposes how the ions follow a strain or a field, and directions in which it slides are pinned. That can leave one cell's modulus a fifth too high. The moduli are Voigt's averages, an upper bound. Neighbours are counted within 1.32 times the cation's usual distance to its three nearest anions, and their means are over the cations. The mean bond length averages each kind of bond's median. The formation energy is from the elements' crystals and molecules, with no correction. The electrons' responses are plain r²SCAN's. The spectrum is of independent electrons on a finer mesh, with the empty bands raised by HSE06's shift. Tauc's line is fitted where α is 30,000 to 200,000 per cm, and no gap is given where it ends well below the cells' lowest transitions. The index is at 633 nm, from ε∞ in a finite field, with that spectrum's dispersion.", "check_against_measurements": {"summary": "Against measurements on dense films and bulk glasses of oxides and oxynitrides, this method's mean error, and its root-mean-square error in a change, were: density 1% low and 5% (45 cases); Young's modulus 18% low and 21% (29 cases); index 1% high and 3% (34 cases); dielectric constant κ 3% low and 37% (76 cases); Tauc gap 13% low and 23% (31 cases, and 1 with no value). Over amorphous materials of all sorts, they were 1% high and 2% for 50 bond lengths, and 1% high and 13% for 53 coordination numbers. No formation energy or thermal conductivity was compared.", "properties": {"density": {"bar": "met", "least_change_taken_as_resolved": "12%"}, "Young's modulus": {"bar": "missed, with an error in a change of 21% (23% among films), against a bar of 11% and 64% for predicting no change", "least_change_taken_as_resolved": "26%"}, "refractive index": {"bar": "missed, with an error in a change of 4.1% among films, against a bar of 3.5% and 19% for predicting no change", "least_change_taken_as_resolved": "7%"}, "dielectric constant κ": {"bar": "missed, with an error in a change of 37% (45% among films), against a bar of 15% and 90% for predicting no change", "least_change_taken_as_resolved": "57%"}, "Tauc gap": {"bar": "missed, with an error in a change of 23%, against a bar of 9% and 39% for predicting no change", "least_change_taken_as_resolved": "26%"}, "mean bond length": {"bar": "missed, with an error in a change of 2.7% among films, against a bar of 2% and 22% for predicting no change", "least_change_taken_as_resolved": "4%"}, "mean coordination number": {"bar": "missed, with an error in a change of 13% (15% among films), against a bar of 10% and 69% for predicting no change", "least_change_taken_as_resolved": "17%"}}}, "atoms_in_the_cell": {"Al": 9, "N": 5, "O": 58, "Si": 26}, "density_g_per_cm3": 2.376, "youngs_modulus_gpa": 84.41, "mean_coordination": 4.029, "mean_bond_length_angstrom": 1.668, "formation_energy_ev_per_atom": -2.829, "static_dielectric_constant": 4.884, "refractive_index": 1.528, "tauc_gap_ev": 6.768, "bulk_modulus_gpa": 40.365, "shear_modulus_gpa": 36.653, "electronic_dielectric_constant": 2.304, "hse06_gap_between_levels_at_gamma_ev": 5.664, "failures": [], "structure_from_the_learned_potential": {"cubic_cell_side_angstrom": 11.131, "positions_angstrom": {"Al": [[8.377, 6.723, 0.06], [4.757, 8.587, 2.829], [1.872, 4.858, 2.842], [5.899, 3.221, 3.926], [9.95, 1.549, 6.603], [0.819, 9.916, 2.427], [1.152, 10.918, 4.944], [6.332, 0.576, 0.025], [7.61, 10.042, 9.362]], "N": [[10.93, 10.162, 0.92], [6.654, 7.344, 10.785], [9.086, 5.799, 9.766], [0.249, 1.631, 1.62], [1.898, 2.962, 3.466]], "O": [[9.677, 5.354, 5.072], [2.48, 10.297, 8.485], [5.371, 1.981, 0.064], [4.874, 7.145, 3.639], [9.125, 9.463, 9.947], [9.63, 3.226, 6.675], [9.022, 0.57, 5.528], [0.569, 1.358, 5.616], [10.261, 7.475, 3.74], [8.815, 1.05, 2.927], [2.748, 5.716, 4.038], [10.395, 2.72, 3.932], [6.275, 0.255, 1.791], [2.439, 5.19, 1.208], [1.744, 0.211, 3.228], [9.698, 1.252, 10.839], [6.445, 8.913, 2.007], [2.112, 8.804, 2.052], [8.664, 5.61, 2.695], [8.782, 7.404, 7.717], [9.343, 7.871, 0.889], [5.305, 7.175, 8.434], [6.692, 3.706, 2.461], [4.866, 1.783, 3.612], [6.879, 11.006, 3.957], [6.092, 9.958, 10.573], [0.748, 4.03, 5.719], [11.09, 9.844, 4.052], [3.364, 3.63, 10.482], [1.945, 5.658, 9.652], [4.298, 6.505, 6.082], [4.342, 6.008, 10.608], [7.212, 2.39, 4.772], [9.192, 3.258, 1.617], [7.726, 4.963, 0.437], [8.349, 3.094, 9.551], [10.641, 5.531, 7.506], [9.63, 1.044, 8.225], [2.931, 10.319, 0.004], [0.98, 0.633, 10.17], [6.482, 4.984, 9.336], [8.255, 10.35, 0.945], [3.46, 1.229, 9.711], [11.092, 7.44, 9.154], [4.363, 8.422, 0.972], [1.924, 9.853, 6.022], [4.265, 9.006, 6.903], [9.076, 8.897, 5.71], [2.188, 7.802, 7.91], [7.438, 9.691, 7.723], [4.444, 10.211, 3.343], [7.473, 0.68, 9.753], [8.656, 9.436, 3.224], [5.097, 4.576, 4.547], [0.169, 5.231, 2.893], [2.092, 7.972, 10.59], [6.608, 7.829, 6.204], [2.956, 1.733, 1.203]], "Si": [[7.95, 4.589, 9.912], [9.725, 8.879, 4.257], [10.029, 5.876, 3.579], [9.976, 2.161, 2.475], [5.667, 6.337, 9.756], [5.379, 0.363, 3.227], [5.129, 7.612, 6.878], [2.702, 9.225, 7.285], [5.949, 8.625, 0.412], [7.972, 8.469, 6.831], [7.533, 10.231, 2.398], [9.893, 6.547, 8.512], [8.021, 4.33, 1.931], [8.038, 1.1, 4.413], [8.866, 1.572, 9.504], [4.243, 5.929, 4.546], [2.97, 5.147, 10.837], [2.765, 8.837, 0.59], [11.066, 0.617, 0.269], [1.822, 1.704, 2.363], [3.803, 2.19, 10.982], [2.432, 0.018, 9.821], [10.413, 4.549, 6.262], [9.51, 9.386, 0.381], [0.733, 2.814, 4.673], [1.547, 7.182, 9.27]]}}, "structure_relaxed_by_dft": {"cubic_cell_side_angstrom": 11.127, "positions_angstrom": {"Al": [[8.372, 6.715, 0.07], [4.77, 8.57, 2.835], [1.867, 4.855, 2.836], [5.892, 3.21, 3.93], [9.962, 1.547, 6.602], [0.807, 9.91, 2.423], [1.146, 10.92, 4.935], [6.358, 0.571, 0.044], [7.598, 10.039, 9.355]], "N": [[10.924, 10.169, 0.912], [6.652, 7.338, 10.784], [9.088, 5.792, 9.772], [0.254, 1.645, 1.609], [1.904, 2.97, 3.461]], "O": [[9.663, 5.345, 5.063], [2.496, 10.292, 8.482], [5.396, 1.977, 0.079], [4.889, 7.124, 3.639], [9.115, 9.469, 9.94], [9.64, 3.223, 6.679], [9.036, 0.566, 5.524], [0.576, 1.364, 5.615], [10.254, 7.472, 3.736], [8.815, 1.045, 2.922], [2.742, 5.718, 4.03], [10.4, 2.715, 3.929], [6.259, 0.243, 1.808], [2.424, 5.192, 1.202], [1.733, 0.215, 3.222], [9.694, 1.262, 10.831], [6.447, 8.902, 2.011], [2.094, 8.792, 2.048], [8.656, 5.615, 2.68], [8.766, 7.409, 7.732], [9.322, 7.88, 0.893], [5.289, 7.192, 8.438], [6.675, 3.705, 2.462], [4.86, 1.774, 3.629], [6.887, 10.996, 3.967], [6.088, 9.958, 10.577], [0.749, 4.041, 5.711], [11.082, 9.843, 4.054], [3.384, 3.628, 10.489], [1.95, 5.652, 9.64], [4.292, 6.496, 6.085], [4.337, 6.016, 10.61], [7.218, 2.389, 4.764], [9.18, 3.261, 1.622], [7.713, 4.955, 0.429], [8.335, 3.091, 9.541], [10.631, 5.547, 7.494], [9.632, 1.038, 8.22], [2.938, 10.316, 0.007], [0.988, 0.635, 10.158], [6.478, 4.992, 9.319], [8.241, 10.365, 0.941], [3.482, 1.227, 9.714], [11.089, 7.437, 9.163], [4.362, 8.426, 0.984], [1.907, 9.849, 6.015], [4.262, 9.007, 6.878], [9.067, 8.891, 5.709], [2.184, 7.801, 7.9], [7.428, 9.7, 7.713], [4.45, 10.187, 3.368], [7.472, 0.675, 9.751], [8.662, 9.435, 3.215], [5.087, 4.562, 4.554], [0.163, 5.223, 2.895], [2.109, 7.97, 10.575], [6.604, 7.816, 6.203], [2.963, 1.725, 1.199]], "Si": [[7.943, 4.588, 9.901], [9.721, 8.877, 4.258], [10.018, 5.875, 3.572], [9.977, 2.162, 2.467], [5.662, 6.342, 9.753], [5.376, 0.351, 3.252], [5.122, 7.609, 6.874], [2.698, 9.225, 7.274], [5.947, 8.619, 0.414], [7.962, 8.468, 6.83], [7.53, 10.228, 2.402], [9.885, 6.552, 8.516], [8.004, 4.329, 1.925], [8.045, 1.097, 4.413], [8.859, 1.57, 9.495], [4.239, 5.92, 4.548], [2.971, 5.143, 10.833], [2.764, 8.832, 0.592], [11.065, 0.627, 0.259], [1.827, 1.712, 2.359], [3.827, 2.188, 10.984], [2.445, 0.021, 9.816], [10.41, 4.553, 6.258], [9.503, 9.393, 0.378], [0.743, 2.819, 4.67], [1.549, 7.178, 9.262]]}}, "run_times": ["melt and quench on the learned potential PET-MAD-S 1.6, 6 runs (98 atoms): 7,065 to 7,682 s each on 4 vCPUs (AMD EPYC).", "r²SCAN+rVV10 relaxation in VASP, 6 runs (98 atoms): 190 to 440 s each on 16 vCPUs (AMD EPYC, Intel Xeon).", "r²SCAN response to a field in VASP, 4 runs (98 atoms): 832 to 1,515 s each on 16 vCPUs (AMD EPYC).", "r²SCAN response to a field in VASP (again, by damped steps, as the Born charges had missed their sum rule) (98 atoms): 1,743 s on 16 vCPUs (AMD EPYC).", "r²SCAN+rVV10 force constants in VASP, 4 runs (98 atoms): 548 to 712 s each on 16 vCPUs (AMD EPYC, Intel Xeon).", "r²SCAN+rVV10 elastic constants in VASP, 6 runs (98 atoms): 589 to 981 s each on 16 vCPUs (AMD EPYC, Intel Xeon).", "HSE06 levels in VASP, 4 runs (98 atoms): 101 to 176 s each on 16 vCPUs (AMD EPYC, Intel Xeon).", "r²SCAN optical spectrum in VASP, 4 runs (98 atoms): 316 to 540 s each on 16 vCPUs (AMD EPYC, Intel Xeon)."]}